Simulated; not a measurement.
{"formula": "C8H5BrN4", "space_group": "P2_1/c", "property": "electric field gradients and quadrupole couplings", "method": {"name": "r²SCAN+rVV10", "program": "dft", "known_error": "In our tests on 74 crystals, 83 quadrupole couplings of various elements lay typically 10% from the measured ones, and within 25% four times in five, though small ones can be far off."}, "notes": ["The gradients are for atoms at rest. Vzz is the tensor's principal value of largest size. A coupling is the size of eQVzz/h, for the isotope's tabulated quadrupole moment Q (Stone, IAEA, INDC(NDS)-0833, 2021). A site's number counts its element's sites in the structure's order.", "Our tests had no ²H, and no ¹⁴N in a molecule. Where water or a CH₃, NH₃ or NH₄ group turns, a measured coupling is an average, and can be far smaller.", "The remaining notes are on the crystal's structure and ground state.", "In a crystal of molecules, the gap in r²SCAN+rVV10 was typically 35 to 45% narrower than by G₀W₀ in our tests."], "structure": {"cell": {"a": 5.366, "b": 21.215, "c": 7.913, "beta": 119.38}, "sites": [["C", "4e", 0.0381, 0.1173, 0.2388], ["C", "4e", 0.0414, 0.6552, 0.1522], ["C", "4e", 0.2068, 0.5355, 0.2257], ["C", "4e", 0.2052, 0.6283, 0.0795], ["C", "4e", 0.2293, 0.0693, 0.8792], ["C", "4e", 0.3053, 0.0302, 0.77], ["C", "4e", 0.4816, 0.1496, 0.8464], ["C", "4e", 0.482, 0.0568, 0.7059], ["H", "4e", 0.0974, 0.0517, 0.9379], ["H", "4e", 0.167, 0.1356, 0.1783], ["H", "4e", 0.2689, 0.6543, -0.0116], ["H", "4e", 0.445, 0.5294, 0.8771], ["H", "4e", 0.4482, 0.6983, 0.6236], ["N", "4e", 0.044, 0.5574, 0.2978], ["N", "4e", 0.288, 0.5684, 0.1166], ["N", "4e", 0.3169, 0.129, 0.9178], ["N", "4e", 0.4306, 0.6165, 0.7574], ["Br", "4e", 0.0706, 0.2404, 0.395]], "relaxed_in": "r²SCAN+rVV10", "starting_structure": "a measured one from the Crystallography Open Database"}, "values": {"sites": {"C1": {"Vzz_1e21_V_per_m2": 3.54, "asymmetry": 0.53}, "C2": {"Vzz_1e21_V_per_m2": -3.22, "asymmetry": 0.38}, "C3": {"Vzz_1e21_V_per_m2": 2.49, "asymmetry": 0.55}, "C4": {"Vzz_1e21_V_per_m2": 3.57, "asymmetry": 0.57}, "C5": {"Vzz_1e21_V_per_m2": 4.03, "asymmetry": 0.5}, "C6": {"Vzz_1e21_V_per_m2": 2.47, "asymmetry": 0.49}, "C7": {"Vzz_1e21_V_per_m2": 3.34, "asymmetry": 0.68}, "C8": {"Vzz_1e21_V_per_m2": 4.09, "asymmetry": 0.49}, "H1": {"Vzz_1e21_V_per_m2": 2.68, "asymmetry": 0.04, "isotope": "2H", "quadrupole_coupling_size_MHz": 0.185, "highest_NQR_line_MHz": 0.141}, "H2": {"Vzz_1e21_V_per_m2": 2.66, "asymmetry": 0.07, "isotope": "2H", "quadrupole_coupling_size_MHz": 0.184, "highest_NQR_line_MHz": 0.141}, "H3": {"Vzz_1e21_V_per_m2": 2.66, "asymmetry": 0.05, "isotope": "2H", "quadrupole_coupling_size_MHz": 0.184, "highest_NQR_line_MHz": 0.14}, "H4": {"Vzz_1e21_V_per_m2": 2.77, "asymmetry": 0.04, "isotope": "2H", "quadrupole_coupling_size_MHz": 0.191, "highest_NQR_line_MHz": 0.145}, "H5": {"Vzz_1e21_V_per_m2": 2.76, "asymmetry": 0.07, "isotope": "2H", "quadrupole_coupling_size_MHz": 0.19, "highest_NQR_line_MHz": 0.146}, "N1": {"Vzz_1e21_V_per_m2": -9.55, "asymmetry": 0.26, "isotope": "14N", "quadrupole_coupling_size_MHz": 4.72, "highest_NQR_line_MHz": 3.85}, "N2": {"Vzz_1e21_V_per_m2": -9.62, "asymmetry": 0.26, "isotope": "14N", "quadrupole_coupling_size_MHz": 4.76, "highest_NQR_line_MHz": 3.88}, "N3": {"Vzz_1e21_V_per_m2": -9.38, "asymmetry": 0.34, "isotope": "14N", "quadrupole_coupling_size_MHz": 4.63, "highest_NQR_line_MHz": 3.87}, "N4": {"Vzz_1e21_V_per_m2": -9.66, "asymmetry": 0.35, "isotope": "14N", "quadrupole_coupling_size_MHz": 4.78, "highest_NQR_line_MHz": 4.0}, "Br": {"Vzz_1e21_V_per_m2": 77.3, "asymmetry": 0.12, "Vzz_axis": "towards a neighbouring C", "isotope": "79Br", "quadrupole_coupling_size_MHz": 577, "highest_NQR_line_MHz": 289}}}, "ground_state": {"method": "r²SCAN+rVV10", "program": "dft", "energy_above_hull_meV_per_atom": 327, "magnetic_order": "none"}, "notes_on_the_results": {"notes": ["Among the atoms of Br, Vzz lies along 2 different directions.", "By Löwdin's projections, Br's p orbital along the axis of Vzz holds 1.16 electrons, and the two across it 1.93 each on average. These counts move charge from anions to cations, so they compare only between sites with like neighbours, and to about 0.03 electron. In our tests such counts followed large changes of a gradient, but not always those of about 10%.", "The remaining notes are on the crystal's structure and ground state.", "Its volume ends 5% smaller than in the measured structure from which it began. The calculation leaves out thermal and zero-point expansion."]}, "run_times": {"this_property": ["r²SCAN+rVV10 single point with electric field gradients (72 atoms, 48 k-points): 16 s on 16 vCPUs (AMD EPYC).", "r²SCAN+rVV10 single point (72 atoms, 48 k-points): 58 s on 16 vCPUs (Intel Xeon).", "Together these used 20 vCPU-minutes."]}}